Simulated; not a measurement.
{"step": "TiH* → Ti* + H*", "face": "TiN(100)", "about": "Part of a network of reactions for the thermal atomic layer deposition of TiN on itself. The slab was cut from the crystal at rev-vdW-DF2's lattice (a = 4.230 Å), and is 6.4 Å thick, with its lowest 50% of atoms held and N and Ti outermost. In rev-vdW-DF2 it had the lowest surface energy of 6 endings with the film's own formula, of 6 low-index faces that aren't polar, each in its smallest cell. In rev-vdW-DF2's tests of this slab with Cl, CO and an adatom, a finer k-mesh than the energies' moved an energy of adsorption by up to 0.03 eV (1.4%), a wider cell (where the site was the same) by 0.010 eV (0.5%), and more held layers by 0.12 eV (6.2%), where the percentages are of those energies' mean size. Its low work function can bring the program's warning of density in the vacuum, but 7.5 Å more vacuum moved the energies of NH₃, NH₂ and Br by under 0.001 eV (0.1% of their binding). Vibrations are taken on a rigid slab, so by the reduced mass the stretch of a bond to one of its N, other than H's, can be a quarter or more too low.", "method": "Plane-wave PAW DFT in our DFT code. rev-vdW-DF2 made the structures and vibrations, from starts that learned potentials proposed, and r²SCAN+rVV10, optB88-vdW and RPBE are single points on those structures. optB88-vdW is close kin to rev-vdW-DF2, so their agreement shows little, and RPBE has no dispersion, so it binds large fragments too weakly. A star marks what is adsorbed. Each fragment is alone in its cell on a clean face, where a film that grows is crowded and rough. Energies are electronic, with no zero-point energy unless they say so. The slab is Ti48N48, with its lowest 48 atoms held, in a cell of 1.07 nm² by 22.5 Å, with a dipole correction. Its k-mesh is 2×2 shifted for structures and 3×3 for energies, which are extrapolated from a Gaussian smearing of 0.2 eV. Each energy had a search for lower electronic states. rev-vdW-DF2's also tested for a magnet, and the other methods have spin only where it found one. Wavenumbers are with the slab held still, so by the reduced mass the stretch of a bond to one of its atoms is too low, by up to about half where that atom is much the lighter. Reactants and products are each at their lowest found, and apart, from runs that aren't among those timed here. Atoms count as bonded within 1.22 times the sum of their covalent radii plus 0.1 Å, and hollows of different stacking aren't told apart.", "search": "The learned potential PET-MAD began 18 scans and 40 guesses with the bonds half made, and refined the lowest, which it also tried at 24 other places. Another learned potential climbed from 32 copies of the lowest tops. DFT tried 4 of the lowest paths, and a lower one may exist. Moves between sites and conformers are taken to be faster than the step. One calculator jumped between all these structures, which is the likely cause of any warning on its trajectory's energy.", "known_errors": ["Against 15 barriers of small molecules on Ru, Rh, Ir and NiAl, derived from measurements (three are those of functionals that match molecular beams, one of them RPBE), the mean absolute error was 0.41 eV (46% of the mean size) in rev-vdW-DF2, 0.50 (55%) in r²SCAN+rVV10, 0.35 (39%) in optB88-vdW and 0.16 (18%) in RPBE. On average rev-vdW-DF2 put the 7 from the gas 0.56 eV (77%) too low, the 5 splittings on the surface 0.29 eV (31%) too low and the 3 recombinations 0.28 eV (22%) too high. In rev-vdW-DF2, 29 differences between them of over 0.2 eV (0.87 on average) were 58% off, and 86% had the right sign. So rev-vdW-DF2 missed our pass mark (0.2 eV and 25%, with differences under 50% off and 85% right in sign). RPBE met it. Trends between faces are barely tested. No measured case had a halogen, a precursor or a large ligand, or was on Mo or a silicide.", "In all 26 whole reactions that were checked against tabulated enthalpies (of metal halides, carbonyls and RuO₄), all four methods put the way from the gaseous precursor to the film too far uphill, by a mean 1.6 to 1.9 eV a molecule (47% to 57% of the mean size). Their spread doesn't show this error, and how it's shared among the steps is unknown.", "A random 162 steps were searched again on PET-MAD alone, about three times as hard and from another seed. In rev-vdW-DF2 its top was over 0.1 eV lower (about 14% of a typical barrier) in 24, and that much higher in 11. Only 10 of the lower ones were converged saddles that lead to the products, and those were at most 0.5 eV lower.", "As a test of the program alone, VASP made r²SCAN+rVV10 single points on the same structures for 1099 steps of smaller fragments without spin. Its barriers differed from our DFT code's by a mean 0.004 eV (0.6% of their mean size), and by at most 0.03."], "outcome": "The top is a saddle that was converged on DFT's forces, with a negative curvature along its mode. DFT relaxations from its two sides gave the structures before and after it. Those could stop at 0.05 eV/Å, so either may be a shelf and no true minimum.", "top_above_the_reactants_eV": {"rev-vdW-DF2": 1.09, "r²SCAN+rVV10": 1.2, "optB88-vdW": 1.06, "RPBE": 1.11, "range": "0.14 eV, 13% of their mean size (0.14 eV without RPBE)"}, "reaction_energy_eV": {"rev-vdW-DF2": 0.85, "r²SCAN+rVV10": 1.07, "optB88-vdW": 0.84, "RPBE": 0.93, "range": "0.23 eV, 25% of their mean size (0.23 eV without RPBE)", "signs": "agree"}, "rates": {"about": "By transition-state theory, at kT/h over the highest in free energy of the top and the two sides, with no tunnelling, diffusion or count of equivalent paths. Where two fragments meet, a constant is per site, and is to be multiplied by both coverages. The adsorbate's atoms vibrate harmonically on a rigid slab, with imaginary modes and those under 50 cm⁻¹ raised to that, which understates the entropy of what is loosely bound.", "°C": [200, 300, 400], "forward": {"rev-vdW-DF2_zero_point_change_to_the_top_eV": -0.03, "rev-vdW-DF2_prefactor_over_the_top_at_300_°C_per_s": "2.5e+12", "log10_rate_constant_per_s": {"rev-vdW-DF2": [1.0, 3.0, 4.5], "r²SCAN+rVV10": [-0.1, 2.1, 3.7], "optB88-vdW": [1.4, 3.4, 4.7], "RPBE": [0.8, 2.9, 4.3], "range": [1.5, 1.3, 1.0], "range_without_RPBE": [1.5, 1.3, 1.0]}}, "backward": {"rev-vdW-DF2_zero_point_change_to_the_top_eV": -0.02, "rev-vdW-DF2_prefactor_over_the_top_at_300_°C_per_s": "5.0e+12", "log10_rate_constant_per_s": {"rev-vdW-DF2": [10.3, 10.7, 11.0], "r²SCAN+rVV10": [11.5, 11.7, 11.9], "optB88-vdW": [10.6, 10.9, 11.2], "RPBE": [10.9, 11.2, 11.4], "range": [1.2, 1.0, 0.9], "range_without_RPBE": [1.2, 1.0, 0.9]}}}, "in_rev-vdW-DF2": {"apart": {"TiH*": "Ti to 1 N and 4 Ti; H to 1 Ti", "Ti*": "Ti to 2 N and 2 Ti", "H*": "H to 1 Ti"}, "along_the_path": {"before": {"eV_against_the_top_on_the_structures_mesh": -1.11, "parting_Ti1–H2_Å": 1.85, "bonded": "Ti to 1 N and 4 Ti; H to 1 Ti"}, "top": {"eV_against_the_top_on_the_structures_mesh": 0.0, "parting_Ti1–H2_Å": 4.01, "bonded": "Ti to 1 N and 4 Ti; H to 1 Ti"}, "after": {"eV_against_the_top_on_the_structures_mesh": -0.19, "parting_Ti1–H2_Å": 4.74, "bonded": "Ti to 1 N and 4 Ti; H to 1 Ti"}}, "at_the_top": {"bonds_to_the_slab_Å": {"Ti1–N(s)": [1.88], "Ti1–Ti(s)": [2.61, 2.62, 3.35, 3.36], "H2–Ti(s)": [1.78]}, "bader_charge_e": 0.08, "bader_charges_e": {"Ti1": 0.6, "H2": -0.52}, "work_function_eV": {"clean": 3.17, "with_it": 3.46}, "d_band_centre_of_the_bonded_atoms_when_clean_eV": 0.79, "moment_of_the_cell_μB": 0.73, "largest_move_of_a_slab_atom_Å": 0.23, "wavenumbers_cm-1": "80i 148 304 465 474 1427", "structure_Å": "Ti1 0.00 0.00 1.77; H2 0.85 3.92 1.86; Ti(s) 1.79 -0.27 -0.12; Ti(s) -2.56 -1.08 -0.11; Ti(s) 0.01 -2.79 -0.11; Ti(s) -0.92 1.54 -0.12; N(s) -0.40 -0.62 0.04; Ti(s) 0.84 3.92 0.07"}}, "run_times": ["a search for a fragment's poses with the learned potential PET-MAD (98 atoms): 113 s on 16 vCPUs (AMD EPYC).", "a search for a step's saddles with the learned potential PET-MAD (98 atoms): 639 s on 16 vCPUs (AMD EPYC).", "rev-vdW-DF2 search for a saddle and its ends in our DFT code, with the learned potential PET-MAD choosing the steps, 2 runs (98 atoms): 1,240 to 1,363 s each on 16 vCPUs (AMD EPYC, Intel Xeon).", "rev-vdW-DF2 relaxation of a slab in our DFT code (96 atoms): 72 s on 16 vCPUs (Intel Xeon).", "rev-vdW-DF2 single point on a slab in our DFT code, with a search for lower electronic states, 3 runs (96 to 98 atoms): 50 to 731 s each on 16 vCPUs (AMD EPYC, Intel Xeon).", "r²SCAN+rVV10 single point on a slab in our DFT code, with a search for lower electronic states, 2 runs (96 to 98 atoms): 131 to 1,141 s each on 16 vCPUs (AMD EPYC, Intel Xeon).", "optB88-vdW single point on a slab in our DFT code, with a search for lower electronic states, 2 runs (96 to 98 atoms): 105 to 435 s each on 16 vCPUs (AMD EPYC, Intel Xeon).", "RPBE single point on a slab in our DFT code, with a search for lower electronic states, 2 runs (96 to 98 atoms): 47 to 258 s each on 16 vCPUs (AMD EPYC, Intel Xeon).", "searches for saddles and their ends with a learned potential, and not DFT (98 atoms): 11 s on one shared H100.", "rev-vdW-DF2 force constants of an adsorbate by finite differences in our DFT code (98 atoms): 896 s on 16 vCPUs (Intel Xeon)."]}